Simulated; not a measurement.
{"formula": "PbSb2Po4", "space_group": "R-3m", "property": "one free layer's structure and bands, and the energy to peel it off the crystal", "method": {"name": "r²SCAN+rVV10, with HSE06 for the gap that is marked so", "program": "dft", "known_error": "In our tests its exfoliation energies lay within the wide scatter of measurements for three crystals and 35% under the one measurement for a fourth, the gaps of 11 monolayers were on average a fifth narrower than tunnelling spectra give on a substrate (which itself narrows them), and the ionisation energies of three dichalcogenides were within 0.15 eV of the usual values on a substrate, so that with the narrow gaps their affinities came out 0.4 to 0.6 eV too large, while wide-gap BN's ionisation energy was 1.5 eV too small. Those tests were all without HSE06."}, "notes": ["The layer's other figures leave out spin–orbit coupling.", "The layer was relaxed with about 14 Å of vacuum between its images, keeping its symmetry, and wasn't tested for distortions or unstable vibrations. Its cell is converged to about 0.3% by its stress, with any steps made between relaxations in fixed cells.", "The space group and the ground state are the bulk crystal's, as are the sizes of the errors in the later notes, though their warnings about the method hold for the layer too.", "The remaining notes are on the crystal's structure and ground state.", "Nearly all the compounds of Po from which the hull is built are copies of like elements' compounds, so a missing competing phase is likelier than usual."], "caution": "Some of these results are doubtful; see the notes after them.", "structure": {"free_layer": {"layer_group_in_its_standard_setting": "p-3m1", "cell": {"a": 4.43, "b": 4.43, "gamma": 120.0}, "columns": ["element", "x", "y", "height_Å"], "atoms": [["Pb", 0.0, 0.0, 0.0], ["Sb", 0.6667, 0.3333, -4.06], ["Sb", 0.3333, 0.6667, 4.06], ["Po", 0.0, 0.0, -5.772], ["Po", 0.3333, 0.6667, -2.046], ["Po", 0.6667, 0.3333, 2.046], ["Po", 0.0, 0.0, 5.772]], "relaxed_in": "r²SCAN+rVV10"}, "bulk_crystal": {"cell": {"a": 4.476, "c": 42.27}, "sites": [["Pb", "3a", 0, 0, 0], ["Sb", "6c", 0, 0, 0.4281], ["Po", "6c", 0, 0, 0.1354], ["Po", "6c", 0, 0, 0.2857]], "relaxed_in": "r²SCAN+rVV10", "starting_structure": "a guess, made by putting other elements into another crystal's structure, with its cell estimated from like compounds, by learned potentials and a fit to DFT's volumes"}}, "values": {"exfoliation_energy_meV_per_Å2": 26.2, "exfoliation_energy_meV_per_atom": 65, "layer_band_gap_eV": 0.43, "layer_gap_is_direct": false, "layer_least_direct_gap_eV": 0.81, "layer_valence_top_at": "a point 0.3 of the way from Γ to M", "layer_conduction_bottom_at": "Γ", "layer_band_gap_hse06_eV": 0.54, "layer_band_gap_with_spin_orbit_eV": 0.0, "layer_ionisation_energy_eV": 4.72, "layer_electron_affinity_eV": 4.29, "layer_magnetic_order": "none", "layer_thickness_between_outermost_nuclei_Å": 11.54, "layer_strain_when_freed_percent": -1.0, "layer_spacing_in_the_crystal_Å": 14.09, "shortest_contact_between_layers_Å": 3.7}, "ground_state": {"method": "r²SCAN+rVV10", "program": "dft", "energy_above_hull_meV_per_atom": 0, "magnetic_order": "none"}, "notes_on_the_results": {"notes": ["Where the edges lie is less sure than the gap, since other valleys may come close.", "In HSE06, by the DFT code, at the same positions and without spin–orbit coupling, the layer's gap is 0.54 eV, indirect by 0.39 eV. The crystal's gap in HSE06 is zero.", "In the DFT code's r²SCAN+rVV10, the layer's gap is none, or under 0.05 eV, with spin–orbit coupling and 0.43 eV without. The coupling may have inverted the bands, which wasn't tested.", "The shortest contact between the crystal's layers is Po–Po, which may be partly a chemical bond, unlike those in the van der Waals crystals of our tests.", "The remaining notes are on the crystal's structure and ground state.", "The ground state's bands, in r²SCAN+rVV10, touch or overlap only slightly, and that functional can close a real gap.", "Spin–orbit coupling takes the ground state's density of states at the Fermi level from 0.00 to 0.03 per eV per atom."]}, "run_times": {"this_property": ["r²SCAN+rVV10 single point, 5 runs (7 atoms, 845 k-points): 21 to 64 s each on 16 vCPUs, summing to 3.9 min.", "r²SCAN+rVV10 single point, 3 runs (7 atoms, cell with vacuum): from 26 s (49 k-points) to 34 s (36 k-points) on 4 vCPUs (Intel Xeon), summing to 92 s.", "r²SCAN+rVV10 relaxation in a fixed cell, 3 runs (7 atoms, 169 k-points, cell with vacuum): from 31 s (4 steps) to 56 s (3 steps) on 16 vCPUs (Intel Xeon), summing to 2.2 min.", "r²SCAN+rVV10 single point with band energies, 8 runs (7 atoms, 49 k-points, cell with vacuum): from 30 s (bands at 24 k-points) to 68 s (bands at 39 k-points) on 4 vCPUs (Intel Xeon), summing to 5.7 min.", "HSE06 single point with band energies, 2 runs (7 atoms, bands at 6 k-points): 57 s (36 k-points, cell with vacuum) and 93 s (100 k-points) on 16 vCPUs (Intel Xeon).", "r²SCAN+rVV10+SOC single point with band energies (7 atoms, 36 k-points, bands at 12 k-points, cell with vacuum): 84 s on 16 vCPUs (Intel Xeon).", "Together these used 3.2 vCPU-hours."]}}